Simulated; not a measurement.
{"formula": "Pt2TiAl", "space_group": "C2/m", "property": "orbital make-up of the electronic states", "method": {"name": "r²SCAN, with Löwdin's projections of the states", "program": "our DFT code", "known_error": "In our tests on 61 crystals, our DFT code and VASP agreed within 0.05 eV on a centre and 1 point on a share nine times in ten, but another choice of orbitals often changes a share by 10 to 60% of itself, and typically moves a centre by 0.1 eV, or by 0.3 for an early metal's d and 0.7 for a metal's p."}, "notes": ["Our DFT code projects the states on free atoms' orbitals, made orthogonal by Löwdin's method, and our own script averages over energy, so counts and shares are approximate.", "A shell's centre is the mean energy of the middle 80% of its filled states, over all its element's atoms, and its marks are the means around their 10% and 90% points. Its count includes its share of the bonds, so a formally empty shell has one too.", "Energies are from the Fermi level, and states are counted down to −12 eV, or −17 for Ti 3d and Al 3p. A shell may have gaps between its marks, so its centre is a mean and needn't be a level. Weight in a distant band can pull a mark far out, and the centre too.", "Densities of states are of both spins, and are converged to about 5%, except beside narrow peaks and in dips. Those at the Fermi level are averaged over about 0.1 eV, so beside a steep edge they take in its tail.", "The rest of the states lies in shells that aren't named, such as most elements' outer s, or in no orbital, as between the atoms. Most metals' empty p shells aren't projected on, so their neighbours' counts and shares take in part of that weight.", "These states are calculated without spin–orbit coupling, which would split Pt 5d.", "The remaining notes are on the crystal's structure and ground state.", "r²SCAN can give a metal moments that are too large, or that the real one lacks, and can choose the wrong order."], "structure": {"cell": {"a": 8.446, "b": 6.887, "c": 4.141, "beta": 95.31}, "sites": [["Pt", "8j", 0.1227, 0.225, 0.25], ["Ti", "4i", 0.3893, 0, 0.2606], ["Al", "4i", 0.1396, 0, 0.7493]], "relaxed_in": "r²SCAN", "starting_structure": "a calculated one from the Alexandria database"}, "values": {"filled_shells": {"Pt 5d": {"electrons_per_atom": 9.0, "centre_eV": -4.21, "lower_mark_eV": -6.1, "upper_mark_eV": -2.2}, "Ti 3d": {"electrons_per_atom": 2.8, "centre_eV": -2.34, "lower_mark_eV": -5.7, "upper_mark_eV": -0.4}, "Al 3p": {"electrons_per_atom": 2.4, "centre_eV": -4.55, "lower_mark_eV": -7.9, "upper_mark_eV": -0.9}}, "states_at_the_fermi_level_per_eV_per_atom": 0.35, "mean_states_per_eV_per_atom_in_ranges_from_the_fermi_level": {"−1.5 to 0 eV": 0.53, "−0.3 to 0 eV": 0.39, "0 to 0.3 eV": 0.35, "0 to 1.5 eV": 0.73}, "shares_at_the_fermi_level_percent": {"Ti 3d": 41, "Pt 5d": 31, "Al 3p": 12, "the rest": 16}, "states_at_the_fermi_level_per_eV_per_atom_of_its_element": {"Pt 5d": 0.21, "Ti 3d": 0.57, "Al 3p": 0.16}}, "ground_state": {"method": "r²SCAN", "program": "our DFT code", "energy_above_hull_meV_per_atom": 40, "magnetic_order": "antiferromagnetic"}, "notes_on_the_results": {"notes": ["Within 1.5 eV of the Fermi level the density of states, per eV and atom and averaged over about 0.1 eV, is highest (1.00) at +0.85 eV. Within 1.5 eV of the Fermi level it is lowest (0.35) at +0.20 eV.", "The remaining notes are on the crystal's structure and ground state.", "Another structure of this formula, one built by analogy with a form of TiPt₂Zn, in space group Pmmn, lies 36 meV per atom below the crystal."]}, "run_times": {"this_property": ["Our DFT code, r²SCAN single point with density of states (16 atoms, 225 k-points, 1,280-point k-mesh for the density of states, spin-polarised): 2.8 min on 16 vCPUs (Intel Xeon)."]}}